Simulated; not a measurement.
{"formula": "Ta2Fe5GaB2", "space_group": "P4/mbm", "property": "orbital make-up of the electronic states", "method": {"name": "r²SCAN, with Löwdin's projections of the states", "program": "our DFT code", "known_error": "In our tests on 61 crystals, our DFT code and VASP agreed within 0.05 eV on a centre and 1 point on a share nine times in ten, but another choice of orbitals often changes a share by 10 to 60% of itself, and typically moves a centre by 0.1 eV, or by 0.3 for an early metal's d and 0.7 for a metal's p."}, "notes": ["Our DFT code projects the states on free atoms' orbitals, made orthogonal by Löwdin's method, and our own script averages over energy, so counts and shares are approximate.", "A shell's centre is the mean energy of the middle 80% of its filled states, over all its element's atoms, and its marks are the means around their 10% and 90% points. Its count includes its share of the bonds, so a formally empty shell has one too.", "Energies are from the Fermi level, and states are counted down to −12 eV, or −17 for Ta 5d, Ga 4s, Ga 4p and B 2p. A shell may have gaps between its marks, so its centre is a mean and needn't be a level. Weight in a distant band can pull a mark far out, and the centre too.", "Densities of states are of both spins, and are converged to about 5%, except beside narrow peaks and in dips. Those at the Fermi level are averaged over about 0.1 eV, so beside a steep edge they take in its tail.", "The rest of the states lies in shells that aren't named, such as most elements' outer s, or in no orbital, as between the atoms. Most metals' empty p shells aren't projected on, so their neighbours' counts and shares take in part of that weight.", "These states are calculated without spin–orbit coupling, which would split Ta 5d.", "The remaining notes are on the crystal's structure and ground state.", "r²SCAN puts the magnetic metals Cr, Fe and Co too low in energy beside many of their compounds, so one that has been made can seem unstable, most of all where that element is among its competing phases.", "r²SCAN can give a metal moments that are too large, or that the real one lacks, and can choose the wrong order."], "caution": "The crystal's structure or ground state is in some doubt; see the notes after the results.", "structure": {"cell": {"a": 8.578, "c": 3.002}, "sites": [["Ta", "4g", 0.1773, 0.6773, 0], ["Fe", "2c", 0, 0.5, 0.5], ["Fe", "8j", 0.0656, 0.2201, 0.5], ["Ga", "2a", 0, 0, 0], ["B", "4g", 0.3798, 0.8798, 0]], "relaxed_in": "r²SCAN", "starting_structure": "a calculated one from the Alexandria database"}, "values": {"filled_shells": {"Ta 5d": {"electrons_per_atom": 3.9, "centre_eV": -3.04, "lower_mark_eV": -6.4, "upper_mark_eV": -1.0}, "Fe 3d": {"electrons_per_atom": 6.9, "centre_eV": -2.18, "lower_mark_eV": -4.6, "upper_mark_eV": -0.5}, "Ga 4s": {"electrons_per_atom": 1.1, "centre_eV": -7.55, "lower_mark_eV": -9.7, "upper_mark_eV": -4.2}, "Ga 4p": {"electrons_per_atom": 2.6, "centre_eV": -3.73, "lower_mark_eV": -7.4, "upper_mark_eV": -1.3}, "B 2p": {"electrons_per_atom": 2.7, "centre_eV": -4.31, "lower_mark_eV": -6.7, "upper_mark_eV": -1.8}}, "states_at_the_fermi_level_per_eV_per_atom": 0.45, "mean_states_per_eV_per_atom_in_ranges_from_the_fermi_level": {"−1.5 to 0 eV": 1.01, "−0.3 to 0 eV": 0.6, "0 to 0.3 eV": 0.44, "0 to 1.5 eV": 0.55}, "shares_at_the_fermi_level_percent": {"Fe 3d": 77, "Ta 5d": 12, "B 2p": 3, "Ga 4p": 1, "the rest": 6}, "states_at_the_fermi_level_per_eV_per_atom_of_its_element": {"Ta 5d": 0.28, "Fe 3d": 0.69, "Ga 4s": 0.007, "Ga 4p": 0.064, "B 2p": 0.073}}, "ground_state": {"method": "r²SCAN", "program": "our DFT code", "energy_above_hull_meV_per_atom": 148, "magnetic_order": "ferrimagnetic"}, "notes_on_the_results": {"notes": ["Within 1.5 eV of the Fermi level the density of states, per eV and atom and averaged over about 0.1 eV, is highest (1.34) at −0.75 eV. Within 1.5 eV of the Fermi level it is lowest (0.40) at +0.05 eV.", "The remaining notes are on the crystal's structure and ground state.", "In its magnetic order, a distortion strains the crystal by up to 0.7% and shifts atoms by up to 0.03 Å, which is averaged out in the structure that is given."]}, "run_times": {"this_property": ["Our DFT code, r²SCAN single point with density of states (20 atoms, 192 k-points, 1,408-point k-mesh for the density of states, spin-polarised): 3.5 min on 16 vCPUs (AMD EPYC)."]}}